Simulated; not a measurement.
{"series": "on α-cristobalite SiO₂(101) with 4.9 single silanols per nm²: first SiMe₃(NMe₂) binds at O–H and loses NMe₂ as HNMe₂; and in this step ZrL₄ displaces the grafted silyl group, which leaves with L", "what_changes": "the ligand L", "about": "These values are gathered from the members' own records, and the series may have further members that aren't given here. A pair of members is compared in the methods that have both. The methods disagree on it if two put it in opposite orders, each by more than any stated margin, and it's otherwise too close to tell if one is within that margin. Signs are counted likewise. A percentage is null where the mean size is within the margin. Agreement between methods doesn't show that they're right.", "quantities": [{"quantity": "the barrier from the lowest earlier minimum on the surface to the saddle, in eV", "methods_and_checks": ["Plane-wave PAW DFT on slabs in the DFT code, with no zero-point terms. A learned potential proposed the structures, r²SCAN+rVV10 converged them, and any other method is a single point on those. This sort of step hasn't been checked against measurements. Where 17 of our saddles' energies from the gas were set against experiments, mostly for small molecules on silicon and metals, r²SCAN+rVV10 was off by 0.38 eV on average (70% of their mean size), and too low in 16. On the same structures the error was 0.30 eV (55%) in rev-vdW-DF2, 0.28 eV (51%) in RPBE. RPBE has no dispersion term, so can put a state that dispersion binds, as it does a large adsorbed molecule, far too high. The methods' agreement is therefore also counted without it."], "members": [{"member": "Cl", "note": "Its own record lists a doubt.", "r²SCAN+rVV10": 1.81, "HSE06-D3(BJ)": 1.91, "rev-vdW-DF2": 1.67, "RPBE": 2.01, "ωB97M-V": 1.74}, {"member": "NMe₂", "note": "Its own record lists a doubt. Its saddle is very loose, or another motion's.", "r²SCAN+rVV10": 1.8, "HSE06-D3(BJ)": 2.02, "rev-vdW-DF2": 1.95, "RPBE": 2.95, "ωB97M-V": 1.76}], "agreement": {"margin": 0.03, "all methods but RPBE": {"on_each_member's_sign": {"agree": 2, "disagree": 0}, "on_each_pair's_order": {"agree": 0, "disagree": 0, "too_close_to_tell": 1}}, "all methods": {"on_each_member's_sign": {"agree": 2, "disagree": 0}, "on_each_pair's_order": {"agree": 0, "disagree": 0, "too_close_to_tell": 1}}, "HSE06-D3(BJ) against r²SCAN+rVV10": {"on_each_member's_sign": {"agree": 2, "disagree": 0}, "on_each_pair's_order": {"agree": 0, "disagree": 0, "too_close_to_tell": 1}, "mean_difference": 0.16, "mean_absolute_difference_as_percent_of_the_mean_size": 8.9, "mean_absolute_difference_in_changes_between_members_as_percent_of_their_mean_size": null}, "rev-vdW-DF2 against r²SCAN+rVV10": {"on_each_member's_sign": {"agree": 2, "disagree": 0}, "on_each_pair's_order": {"agree": 0, "disagree": 0, "too_close_to_tell": 1}, "mean_difference": 0.005, "mean_absolute_difference_as_percent_of_the_mean_size": 8.0, "mean_absolute_difference_in_changes_between_members_as_percent_of_their_mean_size": null}, "ωB97M-V against r²SCAN+rVV10": {"on_each_member's_sign": {"agree": 2, "disagree": 0}, "on_each_pair's_order": {"agree": 0, "disagree": 0, "too_close_to_tell": 1}, "mean_difference": -0.055, "mean_absolute_difference_as_percent_of_the_mean_size": 3.0, "mean_absolute_difference_in_changes_between_members_as_percent_of_their_mean_size": null}, "RPBE against r²SCAN+rVV10": {"on_each_member's_sign": {"agree": 2, "disagree": 0}, "on_each_pair's_order": {"agree": 0, "disagree": 0, "too_close_to_tell": 1}, "mean_difference": 0.675, "mean_absolute_difference_as_percent_of_the_mean_size": 37.4, "mean_absolute_difference_in_changes_between_members_as_percent_of_their_mean_size": null}}}, {"quantity": "the largest rise on the whole way from the reactants to the products, any desorption included, in eV", "methods_and_checks": ["Plane-wave PAW DFT on slabs in the DFT code, with no zero-point terms. A learned potential proposed the structures, r²SCAN+rVV10 converged them, and any other method is a single point on those. This sort of step hasn't been checked against measurements. Where 17 of our saddles' energies from the gas were set against experiments, mostly for small molecules on silicon and metals, r²SCAN+rVV10 was off by 0.38 eV on average (70% of their mean size), and too low in 16. On the same structures the error was 0.30 eV (55%) in rev-vdW-DF2, 0.28 eV (51%) in RPBE. RPBE has no dispersion term, so can put a state that dispersion binds, as it does a large adsorbed molecule, far too high. The methods' agreement is therefore also counted without it."], "members": [{"member": "Cl", "note": "Its own record lists a doubt.", "r²SCAN+rVV10": 1.81, "HSE06-D3(BJ)": 1.91, "rev-vdW-DF2": 1.67, "RPBE": 2.57, "ωB97M-V": 1.74}, {"member": "NMe₂", "note": "Its own record lists a doubt. Its saddle is very loose, or another motion's.", "r²SCAN+rVV10": 1.8, "HSE06-D3(BJ)": 2.02, "rev-vdW-DF2": 1.95, "RPBE": 3.45, "ωB97M-V": 1.76}], "agreement": {"margin": 0.03, "all methods but RPBE": {"on_each_member's_sign": {"agree": 2, "disagree": 0}, "on_each_pair's_order": {"agree": 0, "disagree": 0, "too_close_to_tell": 1}}, "all methods": {"on_each_member's_sign": {"agree": 2, "disagree": 0}, "on_each_pair's_order": {"agree": 0, "disagree": 0, "too_close_to_tell": 1}}, "HSE06-D3(BJ) against r²SCAN+rVV10": {"on_each_member's_sign": {"agree": 2, "disagree": 0}, "on_each_pair's_order": {"agree": 0, "disagree": 0, "too_close_to_tell": 1}, "mean_difference": 0.16, "mean_absolute_difference_as_percent_of_the_mean_size": 8.9, "mean_absolute_difference_in_changes_between_members_as_percent_of_their_mean_size": null}, "rev-vdW-DF2 against r²SCAN+rVV10": {"on_each_member's_sign": {"agree": 2, "disagree": 0}, "on_each_pair's_order": {"agree": 0, "disagree": 0, "too_close_to_tell": 1}, "mean_difference": 0.005, "mean_absolute_difference_as_percent_of_the_mean_size": 8.0, "mean_absolute_difference_in_changes_between_members_as_percent_of_their_mean_size": null}, "ωB97M-V against r²SCAN+rVV10": {"on_each_member's_sign": {"agree": 2, "disagree": 0}, "on_each_pair's_order": {"agree": 0, "disagree": 0, "too_close_to_tell": 1}, "mean_difference": -0.055, "mean_absolute_difference_as_percent_of_the_mean_size": 3.0, "mean_absolute_difference_in_changes_between_members_as_percent_of_their_mean_size": null}, "RPBE against r²SCAN+rVV10": {"on_each_member's_sign": {"agree": 2, "disagree": 0}, "on_each_pair's_order": {"agree": 0, "disagree": 0, "too_close_to_tell": 1}, "mean_difference": 1.21, "mean_absolute_difference_as_percent_of_the_mean_size": 66.8, "mean_absolute_difference_in_changes_between_members_as_percent_of_their_mean_size": null}}}, {"quantity": "the saddle's energy from the gas, in eV", "methods_and_checks": ["Plane-wave PAW DFT on slabs in the DFT code, with no zero-point terms. A learned potential proposed the structures, r²SCAN+rVV10 converged them, and any other method is a single point on those. This sort of step hasn't been checked against measurements. Where 17 of our saddles' energies from the gas were set against experiments, mostly for small molecules on silicon and metals, r²SCAN+rVV10 was off by 0.38 eV on average (70% of their mean size), and too low in 16. On the same structures the error was 0.30 eV (55%) in rev-vdW-DF2, 0.28 eV (51%) in RPBE. RPBE has no dispersion term, so can put a state that dispersion binds, as it does a large adsorbed molecule, far too high. The methods' agreement is therefore also counted without it."], "members": [{"member": "Cl", "note": "Its own record lists a doubt.", "r²SCAN+rVV10": 0.71, "HSE06-D3(BJ)": 0.74, "rev-vdW-DF2": 0.86, "RPBE": 2.57, "ωB97M-V": 0.55}, {"member": "NMe₂", "note": "Its own record lists a doubt. Its saddle is very loose, or another motion's.", "r²SCAN+rVV10": 0.77, "HSE06-D3(BJ)": 0.93, "rev-vdW-DF2": 1.06, "RPBE": 3.45, "ωB97M-V": 0.73}], "agreement": {"margin": 0.03, "all methods but RPBE": {"on_each_member's_sign": {"agree": 2, "disagree": 0}, "on_each_pair's_order": {"agree": 1, "disagree": 0}}, "all methods": {"on_each_member's_sign": {"agree": 2, "disagree": 0}, "on_each_pair's_order": {"agree": 1, "disagree": 0}}, "HSE06-D3(BJ) against r²SCAN+rVV10": {"on_each_member's_sign": {"agree": 2, "disagree": 0}, "on_each_pair's_order": {"agree": 1, "disagree": 0}, "mean_difference": 0.095, "mean_absolute_difference_as_percent_of_the_mean_size": 12.8, "mean_absolute_difference_in_changes_between_members_as_percent_of_their_mean_size": 216.7}, "rev-vdW-DF2 against r²SCAN+rVV10": {"on_each_member's_sign": {"agree": 2, "disagree": 0}, "on_each_pair's_order": {"agree": 1, "disagree": 0}, "mean_difference": 0.22, "mean_absolute_difference_as_percent_of_the_mean_size": 29.7, "mean_absolute_difference_in_changes_between_members_as_percent_of_their_mean_size": 233.3}, "ωB97M-V against r²SCAN+rVV10": {"on_each_member's_sign": {"agree": 2, "disagree": 0}, "on_each_pair's_order": {"agree": 1, "disagree": 0}, "mean_difference": -0.1, "mean_absolute_difference_as_percent_of_the_mean_size": 13.5, "mean_absolute_difference_in_changes_between_members_as_percent_of_their_mean_size": 200.0}, "RPBE against r²SCAN+rVV10": {"on_each_member's_sign": {"agree": 2, "disagree": 0}, "on_each_pair's_order": {"agree": 1, "disagree": 0}, "mean_difference": 2.27, "mean_absolute_difference_as_percent_of_the_mean_size": 306.8, "mean_absolute_difference_in_changes_between_members_as_percent_of_their_mean_size": 1366.7}}}, {"quantity": "the adsorption energy, in eV", "methods_and_checks": ["Plane-wave PAW DFT on slabs in the DFT code, with no zero-point terms. A learned potential proposed the structures, r²SCAN+rVV10 converged them, and any other method is a single point on those. This sort of step hasn't been checked against measurements. Where 17 of our saddles' energies from the gas were set against experiments, mostly for small molecules on silicon and metals, r²SCAN+rVV10 was off by 0.38 eV on average (70% of their mean size), and too low in 16. On the same structures the error was 0.30 eV (55%) in rev-vdW-DF2, 0.28 eV (51%) in RPBE. RPBE has no dispersion term, so can put a state that dispersion binds, as it does a large adsorbed molecule, far too high. The methods' agreement is therefore also counted without it."], "members": [{"member": "Cl", "note": "Its own record lists a doubt.", "r²SCAN+rVV10": -1.09, "HSE06-D3(BJ)": -1.17, "rev-vdW-DF2": -0.81, "RPBE": 0.56, "ωB97M-V": -1.2}, {"member": "NMe₂", "note": "Its own record lists a doubt.", "r²SCAN+rVV10": -1.03, "HSE06-D3(BJ)": -1.08, "rev-vdW-DF2": -0.89, "RPBE": 0.51, "ωB97M-V": -1.03}], "agreement": {"margin": 0.03, "all methods but RPBE": {"on_each_member's_sign": {"agree": 2, "disagree": 0}, "on_each_pair's_order": {"agree": 0, "disagree": 1}}, "all methods": {"on_each_member's_sign": {"agree": 0, "disagree": 2}, "on_each_pair's_order": {"agree": 0, "disagree": 1}}, "HSE06-D3(BJ) against r²SCAN+rVV10": {"on_each_member's_sign": {"agree": 2, "disagree": 0}, "on_each_pair's_order": {"agree": 1, "disagree": 0}, "mean_difference": -0.065, "mean_absolute_difference_as_percent_of_the_mean_size": 6.1, "mean_absolute_difference_in_changes_between_members_as_percent_of_their_mean_size": 50.0}, "rev-vdW-DF2 against r²SCAN+rVV10": {"on_each_member's_sign": {"agree": 2, "disagree": 0}, "on_each_pair's_order": {"agree": 0, "disagree": 1}, "mean_difference": 0.21, "mean_absolute_difference_as_percent_of_the_mean_size": 19.8, "mean_absolute_difference_in_changes_between_members_as_percent_of_their_mean_size": 233.3}, "ωB97M-V against r²SCAN+rVV10": {"on_each_member's_sign": {"agree": 2, "disagree": 0}, "on_each_pair's_order": {"agree": 1, "disagree": 0}, "mean_difference": -0.055, "mean_absolute_difference_as_percent_of_the_mean_size": 5.2, "mean_absolute_difference_in_changes_between_members_as_percent_of_their_mean_size": 183.3}, "RPBE against r²SCAN+rVV10": {"on_each_member's_sign": {"agree": 0, "disagree": 2}, "on_each_pair's_order": {"agree": 0, "disagree": 1}, "mean_difference": 1.6, "mean_absolute_difference_as_percent_of_the_mean_size": 150.5, "mean_absolute_difference_in_changes_between_members_as_percent_of_their_mean_size": 183.3}}}, {"quantity": "the reaction energy, in eV", "methods_and_checks": ["Plane-wave PAW DFT on slabs in the DFT code, with no zero-point terms. A learned potential proposed the structures, r²SCAN+rVV10 converged them, and any other method is a single point on those. This sort of step hasn't been checked against measurements. Where 17 of our saddles' energies from the gas were set against experiments, mostly for small molecules on silicon and metals, r²SCAN+rVV10 was off by 0.38 eV on average (70% of their mean size), and too low in 16. On the same structures the error was 0.30 eV (55%) in rev-vdW-DF2, 0.28 eV (51%) in RPBE. RPBE has no dispersion term, so can put a state that dispersion binds, as it does a large adsorbed molecule, far too high. The methods' agreement is therefore also counted without it."], "members": [{"member": "Cl", "note": "Its own record lists a doubt.", "r²SCAN+rVV10": -0.32, "HSE06-D3(BJ)": -0.34, "rev-vdW-DF2": -0.22, "RPBE": -0.04, "ωB97M-V": -0.38}, {"member": "NMe₂", "note": "Its own record lists a doubt.", "r²SCAN+rVV10": -0.89, "HSE06-D3(BJ)": -0.83, "rev-vdW-DF2": -0.78, "RPBE": -0.11, "ωB97M-V": -0.91}], "agreement": {"margin": 0.03, "all methods but RPBE": {"on_each_member's_sign": {"agree": 2, "disagree": 0}, "on_each_pair's_order": {"agree": 1, "disagree": 0}}, "all methods": {"on_each_member's_sign": {"agree": 2, "disagree": 0}, "on_each_pair's_order": {"agree": 1, "disagree": 0}}, "HSE06-D3(BJ) against r²SCAN+rVV10": {"on_each_member's_sign": {"agree": 2, "disagree": 0}, "on_each_pair's_order": {"agree": 1, "disagree": 0}, "mean_difference": 0.02, "mean_absolute_difference_as_percent_of_the_mean_size": 6.6, "mean_absolute_difference_in_changes_between_members_as_percent_of_their_mean_size": 14.0}, "rev-vdW-DF2 against r²SCAN+rVV10": {"on_each_member's_sign": {"agree": 2, "disagree": 0}, "on_each_pair's_order": {"agree": 1, "disagree": 0}, "mean_difference": 0.105, "mean_absolute_difference_as_percent_of_the_mean_size": 17.4, "mean_absolute_difference_in_changes_between_members_as_percent_of_their_mean_size": 1.8}, "ωB97M-V against r²SCAN+rVV10": {"on_each_member's_sign": {"agree": 2, "disagree": 0}, "on_each_pair's_order": {"agree": 1, "disagree": 0}, "mean_difference": -0.04, "mean_absolute_difference_as_percent_of_the_mean_size": 6.6, "mean_absolute_difference_in_changes_between_members_as_percent_of_their_mean_size": 7.0}, "RPBE against r²SCAN+rVV10": {"on_each_member's_sign": {"agree": 2, "disagree": 0}, "on_each_pair's_order": {"agree": 1, "disagree": 0}, "mean_difference": 0.53, "mean_absolute_difference_as_percent_of_the_mean_size": 87.6, "mean_absolute_difference_in_changes_between_members_as_percent_of_their_mean_size": 87.7}}}]}